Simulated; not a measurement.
{"formula": "PrGeSi", "space_group": "Imma", "property": "optical response and colour of a metal", "method": {"name": "r²SCAN", "program": "our DFT code", "known_error": "In our tests on 21 metals, its reflectance near 633 nm missed the measured one by 4 percentage points in the median, but by 19 to 28 in copper, TiN and AuAl₂, and in an earlier test by 38 in VN."}, "notes": ["The spectrum is that of independent particles, without local fields or spin–orbit coupling. The free electrons' damping isn't calculated, but taken as 0.1 eV. The transitions between bands are smeared by 0.1 eV, and their lifetimes, which would smooth peaks and dips, are left out.", "A reflectance is a flat surface's at normal incidence, and the colour is that of its mirror reflection in daylight. They and ε are means over polarisations. The film is free-standing and has that mean ε, and the sunlight is AM1.5G. The sphere is far smaller than the wavelength, and a value for a range is a mean over photon energy.", "The 4f electrons of Pr are held in the core, so every transition from or to them is missing.", "The lowest plasmon is taken as the first energy at which ε₁ rises through zero with an ε₂ under 2, or under 5 if that zero is sharp. The strongest peak of energy loss can lie far higher. Over 8 eV ε₁ often grazes zero, so the plasmon can be many eV wide, and another zero could have counted. Its energy hasn't been tested against measurement.", "The remaining notes are on the crystal's structure and ground state.", "Pr is calculated as trivalent, with its 4f electrons held in the core, so their moment and levels are left out. Its PAW file is pslibrary's, regenerated with an added f projector that was set by agreement with VASP."], "values": {"unscreened_plasma_energy_of_free_electrons_eV": 5.11, "least_unscreened_plasma_energy_over_polarisations_eV": 4.28, "polarisation_of_plasmon_and_onset": "along c", "lowest_plasmon_eV": 14.56, "interband_onset_eV": null, "reflectance_percent": {"450 nm": 53, "550 nm": 58, "633 nm": 62, "650 nm": 63}, "permittivity_at_633_nm": {"ε1": -7.5, "ε2": 19}, "interband_ε2": {"0.5 eV": 60, "0.75 eV": 52, "1 eV": 42, "1.25 eV": 37, "1.5 eV": 30, "2 eV": 18, "3 eV": 14, "5 eV": 10}, "plasmonic_quality_−ε1/ε2_at_633_nm": 0.4, "colour_CIELAB": {"L*": 81, "a*": 1, "b*": 4, "C*": 4}, "sunlight_absorbed_by_an_opaque_piece_percent": 36, "daylight_through_a_10_nm_film_percent": 24, "width_of_hyperbolic_range_eV": 0.0, "absorption_of_a_small_sphere_in_water_um2_per_um3": {"400 to 700 nm": 16, "700 to 1350 nm": 4.3}, "mean_interband_ε2_from_800_to_2500_nm": 43}, "structure": {"cell": {"a": 4.188, "b": 4.195, "c": 15.227}, "sites": [["Pr", "4e", 0, 0.25, 0.1281], ["Ge", "4e", 0, 0.25, 0.5488], ["Si", "4e", 0, 0.25, 0.7127]], "relaxed_in": "r²SCAN", "starting_structure": "a calculated one from the Materials Project"}, "ground_state": {"method": "r²SCAN", "program": "our DFT code", "energy_above_hull_meV_per_atom": 47, "magnetic_order_without_4f_moments": "none"}, "notes_on_the_results": {"notes": ["The free electrons' plasma energy is 5.11 eV (4.9 along a, 4.3 along b and 6.0 along c). The plasmon is given for light polarised along c, where the crystal conducts best. With the transitions between bands, the lowest plasmon lies at 14.56 eV, where that polarisation's ε₁ rises through zero and ε₂, with the free electrons' part, is 0.19.", "For light polarised along c, the ε₂ of the transitions between bands is already over 1 at 0.3 eV, the lowest energy that is looked at, so no onset is given. A clear window, in which it stays under 1 just above the plasmon, is looked for only where the plasmon lies under 5 eV.", "At 633 nm, by axis, ε is −6.8 + 20i along a, −1.4 + 19i along b and −14 + 19i along c. Depending on the polarisation, it reflects 61% along a, 54% along b and 70% along c, a contrast of 16 points.", "The absorption of a small sphere of it in water has no strong, clear peak between 0.5 and 5 eV, but rises to 52 μm² per μm³ by 5 eV. The sphere's plasmon needs ε₁ near −3.5 and a small ε₂.", "From 2.93 eV to 3.72 eV, ε₁ is negative for one polarisation and positive for another, and that is the widest of several such stretches. But to count as hyperbolic it has to be larger in size than ε₂ in both, and no such range is 0.05 eV wide. Within that stretch it comes nearest at 3.40 eV, where ε is −1.1 + 9.0i along a, 1.9 + 14i along b and −6.6 + 12i along c."]}, "run_times": {"this_property": ["Our DFT code, r²SCAN single point with independent-particle optics (6 atoms, 512 k-points, 49 empty bands): 12 min on 4 vCPUs (AMD EPYC)."]}}